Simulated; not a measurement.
{"formula": "BiScBr6", "space_group": "C2", "property": "one free layer's structure and bands, and the energy to peel it off the crystal", "method": {"name": "r²SCAN+rVV10, with HSE06 for the gap that is marked so", "program": "dft", "known_error": "In our tests its exfoliation energies lay within the wide scatter of measurements for three crystals and 35% under the one measurement for a fourth, the gaps of 11 monolayers were on average a fifth narrower than tunnelling spectra give on a substrate (which itself narrows them), and the ionisation energies of three dichalcogenides were within 0.15 eV of the usual values on a substrate, so that with the narrow gaps their affinities came out 0.4 to 0.6 eV too large, while wide-gap BN's ionisation energy was 1.5 eV too small. Those tests were all without HSE06."}, "notes": ["The layer's other figures leave out spin–orbit coupling.", "The shortest contact between the crystal's layers is Br–Br.", "The layer was relaxed with about 14 Å of vacuum between its images, keeping its symmetry, and wasn't tested for distortions or unstable vibrations. Its cell is converged to about 0.3% by its stress, with any steps made between relaxations in fixed cells.", "The space group and the ground state are the bulk crystal's, as are the sizes of the errors in the later notes, though their warnings about the method hold for the layer too.", "The remaining notes are on the crystal's structure and ground state.", "Without spin–orbit coupling, the gap in r²SCAN+rVV10 of a compound of Pb, Bi or Po can be far wider than the real one, as it is in PbTe and Bi₂Te₃.", "With spin–orbit coupling a gap in r²SCAN+rVV10 is usually too narrow, so it needn't be nearer the real one than the gap without."], "caution": "Some of these results are doubtful; see the notes after them.", "values": {"exfoliation_energy_meV_per_Å2": 10.9, "exfoliation_energy_meV_per_atom": 57, "layer_band_gap_eV": 3.51, "layer_gap_is_direct": true, "layer_valence_top_at": "a point 0.4 of the way from Γ to K", "layer_conduction_bottom_at": "a point 0.4 of the way from Γ to K", "layer_band_gap_hse06_eV": 4.34, "layer_band_gap_with_spin_orbit_eV": 2.82, "layer_ionisation_energy_eV": 7.37, "layer_electron_affinity_eV": 3.86, "layer_magnetic_order": "none", "layer_thickness_between_outermost_nuclei_Å": 3.14, "layer_strain_when_freed_percent": {"least": 0.2, "greatest": 0.3}, "layer_spacing_in_the_crystal_Å": 6.3, "shortest_contact_between_layers_Å": 3.81}, "structure": {"free_layer": {"layer_group_in_its_standard_setting": "p312", "cell": {"a": 6.957, "b": 6.957, "gamma": 120.0}, "columns": ["element", "x", "y", "height_Å"], "atoms": [["Bi", 0.6667, 0.3333, 0.0], ["Sc", 0.0, 0.0, 0.0], ["Br", 0.3103, 0.0035, -1.568], ["Br", 0.6932, 0.6897, -1.568], ["Br", 0.9965, 0.3068, -1.568], ["Br", 0.3103, 0.3068, 1.568], ["Br", 0.6932, 0.0035, 1.568], ["Br", 0.9965, 0.6897, 1.568]], "relaxed_in": "r²SCAN+rVV10"}, "bulk_crystal": {"cell": {"a": 6.936, "b": 12.03, "c": 6.701, "beta": 110.01}, "sites": [["Bi", "2a", 0, 0, 0], ["Sc", "2a", 0, 0.3324, 0], ["Br", "4c", 0.2346, 0.1777, 0.2519], ["Br", "4c", 0.2309, 0.3322, 0.7559], ["Br", "4c", 0.2371, 0.4874, 0.2486]], "relaxed_in": "r²SCAN+rVV10", "starting_structure": "a guess, made by putting other elements into another crystal's structure, and relaxing or resizing it with learned potentials"}}, "ground_state": {"method": "r²SCAN+rVV10", "program": "dft", "energy_above_hull_meV_per_atom": 3, "magnetic_order": "none"}, "notes_on_the_results": {"notes": ["Where the edges lie is less sure than the gap, since other valleys may come close.", "In HSE06, by the DFT code, at the same positions and without spin–orbit coupling, the layer's gap is 4.34 eV, direct or nearly so. The crystal's gap in HSE06 is 4.15 eV.", "In the DFT code's r²SCAN+rVV10, the layer's gap is 2.82 eV with spin–orbit coupling and 3.51 eV without."]}, "run_times": {"this_property": ["r²SCAN+rVV10 single point, 10 runs (8 atoms): from 11 s (16 k-points, cell with vacuum) to 20 s (80 k-points) on 4 vCPUs (Intel Xeon), summing to 2.5 min.", "r²SCAN+rVV10 relaxation in a fixed cell, 4 runs (8 atoms, 16 k-points, cell with vacuum): from 7 s (4 steps) to 8 s (5 steps) on 16 vCPUs (AMD EPYC), summing to 29 s.", "r²SCAN+rVV10 single point with band energies, 6 runs (8 atoms, cell with vacuum): from 8 s (16 k-points, bands at 36 k-points) to 23 s (12 k-points, bands at 29 k-points) on 16 vCPUs, summing to 79 s.", "HSE06 single point with band energies, 2 runs (8 atoms): 23 s (3×3×3 k-mesh, bands at 4 k-points) and 26 s (12 k-points, bands at 3 k-points, cell with vacuum) on 16 vCPUs.", "r²SCAN+rVV10+SOC single point with band energies, 2 runs (8 atoms, 12 k-points, cell with vacuum): 11 s (with a search for the band edges over many further k-points) and 20 s (bands at 13 k-points) on 16 vCPUs.", "Together these used 60 vCPU-minutes."]}}